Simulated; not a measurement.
{"formula": "AcZn2PN4", "space_group": "I-42m", "property": "effective masses", "method": {"name": "r²SCAN without spin–orbit coupling or phonons, as the bare bands' conductivity masses, averaged over each edge's carriers at 300 K", "program": "The DFT code and BoltzTraP2 26.3.1", "known_error": "In our tests against HSE06 with spin–orbit coupling, r²SCAN's mean masses were 8% off for the electrons of 12 semiconductors and 13% off for the holes of nine, which were mostly too light."}, "notes": ["A carrier's mass is the harmonic mean over directions.", "The distance to the next band is the least at one k-point, among the states within 0.1 eV of the edge.", "Coordinates of k are in the reciprocal axes of the conventional cell.", "The remaining notes are on the crystal's structure and ground state.", "The gap in r²SCAN is typically 20 to 30% too narrow, by our tests."], "values": {"electron_mass_mₑ": 0.28, "electron_masses_by_direction_mₑ": {"in the ab plane": 0.27, "along c": 0.3}, "electron_density_of_states_mass_mₑ": 0.28, "effective_density_of_conduction_states_at_300_K_per_cm3": 3.6e+18, "conduction_bottom_at": "Γ", "distance_to_the_next_conduction_band_eV": 2.16, "hole_mass_mₑ": 0.82, "hole_masses_by_direction_mₑ": {"in the ab plane": 0.8, "along c": 0.87}, "hole_density_of_states_mass_mₑ": 1.5, "effective_density_of_valence_states_at_300_K_per_cm3": 4.6e+19, "valence_top_at": "zone-boundary point k = (0.5, 0.5, 0)", "distance_to_the_next_valence_band_eV": 1.0}, "structure": {"cell": {"a": 5.306, "c": 7.093}, "sites": [["Zn", "4d", 0, 0.5, 0.25], ["Ac", "2a", 0, 0, 0], ["P", "2b", 0, 0, 0.5], ["N", "8i", 0.1811, 0.1811, 0.3646]], "relaxed_in": "r²SCAN", "starting_structure": "a calculated one from the Alexandria database"}, "ground_state": {"method": "r²SCAN", "program": "dft", "energy_above_hull_meV_per_atom": 0, "magnetic_order": "none"}, "run_times": {"this_property": ["r²SCAN single point with band energies, 4 runs (8 atoms, 5×5×5 k-mesh): from 7 s (bands at 55 k-points) to 18 s (bands at 249 k-points) on 4 vCPUs (AMD EPYC), summing to 49 s.", "r²SCAN single point with band energies, 2 runs (8 atoms, 5×5×5 k-mesh, bands at 320 k-points): 9 to 10 s each on 16 vCPUs (AMD EPYC).", "BoltzTraP2, band interpolation and Boltzmann transport (8 atoms, 3 bands, 582 irreducible k-points): 24 s on 4 vCPUs (Intel Xeon).", "Together these used 9.9 vCPU-minutes."]}}